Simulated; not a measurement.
{"film": "amorphous In–Si oxide (In:Si = 14:1)", "defect": "a proton", "series": "Protons in whole cells of amorphous oxides, from film to film", "method": "Plane-wave PAW DFT in our DFT code, at the one k-point (¼, ¼, ¼) and at the film's own fixed lattice. r²SCAN found the structures, with the middle of a smooth cutoff at 330 eV in the searches and then at 540 eV. HSE06, DD-PBE0 and HISS are single points at those structures, at 510 eV. DD-PBE0 has 1/ε∞ = 0.252 of exact exchange, by the film's calculated ε∞, and HISS is a double range-separated hybrid. An even number of electrons was relaxed without spin, and then tested for a lower magnetic state in r²SCAN, but not in the hybrids. \"HSE06, relaxed\" has each structure converged again in HSE06. The search alone was at the k-point (½, ½, ½). A site is named by the metals about its O in the perfect film. The proton was relaxed from three starts on every O, and from more on the lower ones, with no anneal of the film. The hydride was relaxed in holes throughout the cell, and again about the lowest. A minimum or a hop wasn't kept if its atoms that move over 0.5 Å are 20 or more, and form a chain across the cell, and so join their own images. A glass can relax for good when it's disturbed. So at low or limiting minima the defect was undone and the film relaxed, and any gain of over 0.05 eV was added back there, and at each minimum that is nearer to that film than to the first. That test can miss a gain, so a low site may still owe some of its depth to one. It can also find a gain that a form hadn't taken, which puts that form too high. At −1, H was also searched throughout the cell as a hydroxyl beside two electrons that metals trap, mostly by drawing two metals together as the O between them made way, or by making room for a lone pair on any Sn, Sb or Ge. That search was at (¼, ¼, ¼), and passed over any form whose undoing left the glass itself lower. Each such form has its own correction for images. It had no hops, so how fast it arises is unknown. The table's energies are r²SCAN single points at 540 eV on the search's structures. An O's lowest minimum may also be one that the search for hops came upon, and the low sites were searched hardest. The cell's lowest were relaxed again at 540 eV. A formation energy has the Fermi level at the same method's conduction edge, with the atoms at rest, counts O from ½O₂ and H from ½H₂, and has Kumagai and Oba's correction for a charge's images, as the mean over the cell's converged structures at that charge. The level is the Fermi level at which the lowest forms that were found at the two charges tie, wherever they lie in the cell. It's counted from that edge, so one in the gap is negative. Lengths, charges and harmonic wavenumbers are r²SCAN's. A metal counts as bonded to O and to H within 2.65 and 2.45 Å for In and 2.15 and 1.95 Å for Si. A bond to O is broken or made if it passes that by 0.15 Å on both sides.", "film's_making": "The film is modelled by 6 cubic and periodic cells of 152 atoms, with no surface and no hydrogen of their own. They're fully oxidised (In at +3, Si at +4), so no cation dopes them, and they have no carriers. A learned potential cooled each from a melt, at 30 K/ps from 1,900 to 700 K, at no pressure. Its cations began mixed at random, and cells so small can't show whether they would separate. 1 more of this film's cells was dropped for beginning to crystallise. r²SCAN relaxed the cells to zero pressure, though a cube keeps a shear stress, mostly of 1 to 2 GPa, and aged them: it put a vacancy (neutral, and +2) or a proton at each O, or a hydride beside each metal atom, relaxed, undid that and relaxed again, and kept forms that were over 0.04 eV lower with no O–O or metal–metal bond. A wider search can still find lower ones. A sputtered or ALD film isn't made so, and its structure may differ.", "known_errors": "The following tests are of the same methods in amorphous In–Ga–Zn oxides, and not in this film. In six cells of different compositions, r²SCAN's search for the proton went on with more starts at every O and about 70% more hops, which lowered the lowest site in one, by 0.06 eV. An anneal by a learned potential, of 32 ps at up to 900 K, then led to a deeper site in two, by 0.12 and 0.18 eV (9 and 15% of the long-range barrier), or in all six, by up to 0.5, if changes that span the cell count. None of those cells was of lowered density. Some of a site's depth in a hybrid may be a gain of the film's that r²SCAN lacks. The remaining tests were of defects at single sites in such films. Forms in five compositions were relaxed again in cells eight times as large, in r²SCAN at the lower cutoff and with no new search. Some bare vacancies then gave their electrons to the band, and fell by 0.4 to 1.5 eV (30% of r²SCAN's gap or more), so the small cell can hold forms that a film wouldn't. They were all three neutral ones whose filled level lay within 0.3 eV of the conduction edge, three of 13 from there to 0.7, and seven of nine at +1 within 0.6, but none of 13 deeper forms. With electrons kept at the defect, 39 levels moved by 0.05 eV (root mean square; 4% of that gap), and 81 formation energies by 0.06, but 20 others, in which more than five atoms move over 0.5 Å, by 0.18 (15%). At the same structures, 16 r²SCAN levels differed in VASP by 0.04 eV, and 40 formation energies by 0.07 (root mean squares; 3 and 5% of the gap). From each method's conduction edge, 29 levels lay on average 0.57 eV higher in r²SCAN than in the RPA with G₀W₀'s edge, and 0.40 higher in HSE06 (19 and 14% of G₀W₀'s gap). DD-PBE0's and HISS's differed from the RPA's by 2 and 5% of it (root mean squares), though their gaps are 17% wider. Those tests were made before the hydroxyl was searched at −1. With about twice the starts its energy stayed within 0.05 eV at 17 of 24 sites, fell at six, by up to 0.3 eV (about 25% of r²SCAN's gap), and rose at one, by 0.4. A site then also starts from the whole cell's other minima, which lowered about one in eight, by a median of 0.3 eV and up to 1.2. Others may be missed by as much. In cells eight times as large, 20 forms with two electrons trapped beside one H were relaxed again too. Five of the nine whose filled level lay over r²SCAN's conduction edge or within 0.3 eV of it gave them to the band, but none of 11 deeper ones. With their electrons kept, their levels moved by 0.05 eV (root mean square; 3% of r²SCAN's gap). With the hydroxyl, 13 r²SCAN levels differed in VASP by 0.02 eV (2% of the gap), and 11 lay on average 0.57 eV over the RPA's, HSE06's 0.36 over, DD-PBE0's 0.04 under and HISS's 0.06 over (19, 12, 1 and 2% of G₀W₀'s gap). The correction for images puts its whole charge at the H, which by a model of two point charges lowers its level by about 0.02 eV.", "lab_check": "Nothing that this method gives for defects in this film has been checked against measurements. Against six measured amorphous oxides with Sn or Mg, HSE06's gaps were on average 31% too narrow, and HISS's and DD-PBE0's 12 and 15% off (root mean squares). What follows is of the same method in oxides of In, Ga and Zn alone. We found no measured thermodynamic level or formation energy of this defect in an amorphous film, so those and their trends with composition are unchecked. r²SCAN and HSE06 make H a shallow donor in crystalline ZnO, In₂O₃ and β-Ga₂O₃, as H or muonium is observed to be, while DD-PBE0 and HISS put its (+1/−1) level 0.3 eV under β-Ga₂O₃'s conduction edge. In dense amorphous InGaZnO₄ each method makes the lowest H⁺ stabler than the lowest H⁻ up to the conduction edge, in all eight cells, and in HSE06 no neutral atom was stable at any of 58 sites, as measured carriers and muons imply. A hydroxyl beside two trapped electrons, which was searched after that check, is stabler than the cell's lowest H⁺ at the edge in one of them in DD-PBE0 and HISS, and in none in r²SCAN or HSE06. With no bar set, H⁻'s filled level there (at the 50 or so sites where it stood out from the valence band) was on average 27% shallower in HSE06 than a measured state that grows with H but may be OH's, and 3 to 6% deeper in HISS and DD-PBE0. Five of hydrogen's harmonic wavenumbers in crystalline ZnO and In₂O₃ were 5.3% from measured ones in r²SCAN (root mean square, with the stretches' anharmonicity taken out), which just misses our bar of 5%. HSE06's gap of amorphous InGaZnO₄ is 21% under measured ones, and DD-PBE0's and HISS's are 8 to 9% over.", "cell": {"name": "cell 1", "atoms": "In56 Si4 O92", "side_Å": 12.56, "film's_density_g/cm³": 6.66, "defects_per_cm³": "5e+20"}, "table_in_r²SCAN": {"columns": "the O and its metals; and at its lowest minimum, H's distances to that O and to the next in Å, the furthest move of an atom of the film in Å, and the energy. Energies are in eV, over the table's lowest.", "rows": ["60 In3 1.009 1.58 0.2 0.67", "61 In4 0.980 1.95 0.5 0.62", "62 In4 1.018 1.54 0.6 0.64", "63 In2Si 1.009 1.83 0.5 1.19", "64 In4 0.977 1.94 0.6 0.82", "65 In4 0.977 2.13 0.3 0.82", "66 In4 0.992 1.90 1.1 0.92", "68 In4 0.990 1.74 0.9 0.70", "69 In3 1.019 1.55 0.3 0.41", "70 In4 1.013 1.53 0.6 0.91", "71 In4 0.974 2.15 0.7 0.21", "72 In3 0.994 1.78 0.4 0.65", "73 In4 1.009 1.53 0.4 0.91", "74 In4 1.000 1.78 1.5 0.67", "75 In4 0.984 1.79 0.6 1.05", "76 In3 0.985 1.84 0.8 0.25", "77 In3 0.972 1.95 1.6 0.31", "78 In2Si 1.001 1.71 0.5 1.37", "79 In4 0.999 1.66 1.4 0.92", "80 InSi 1.048 1.50 0.3 1.15", "81 In3 0.972 2.03 0.3 0.76", "82 In4 0.990 1.91 0.8 0.61", "83 In4 0.987 1.76 0.5 1.08", "84 In4 0.997 1.64 1.3 0.60", "86 In4 1.012 1.67 0.5 0.86", "87 In2Si 1.047 1.55 0.4 0.98", "88 In4 0.989 1.70 0.3 1.16", "89 In4 0.990 1.82 1.0 0.21", "90 In4 1.023 1.53 0.9 0.65", "91 In3 0.976 2.12 0.2 0.62", "92 In2Si 0.970 2.37 0.3 1.53", "93 In4 0.987 1.94 0.6 1.21", "95 In3 0.975 2.25 0.3 0.53", "96 In3Si 1.006 1.51 0.4 1.98", "97 In3 0.982 2.06 0.4 1.20", "98 In4 0.991 1.63 0.5 0.68", "99 In4 0.978 1.96 0.5 1.01", "100 In4 0.972 2.47 0.8 1.08", "101 In4 1.000 1.58 0.8 1.08", "102 In4 0.989 1.79 0.7 1.24", "103 In4 1.000 1.65 1.1 0.78", "104 In4 0.989 1.60 1.4 1.18", "105 In4 0.979 2.03 0.4 1.75", "106 In4 0.979 2.07 0.9 1.19", "107 In3 0.996 1.68 0.4 0.33", "108 In3 0.973 2.07 1.4 0.00", "110 In4 0.978 1.88 0.4 1.43", "111 In3Si 0.987 1.80 0.6 2.18", "112 In4 0.974 2.28 0.5 1.33", "113 In4 0.971 2.23 0.8 1.75", "114 In4 0.984 1.74 0.6 0.82", "115 In4 0.973 2.22 0.7 1.10", "116 In5 0.990 1.82 0.9 1.00", "117 In4 0.974 2.05 0.7 0.85", "118 In4 1.042 1.46 0.2 0.98", "119 In3 0.974 2.25 0.5 0.75", "120 In4 0.996 1.76 1.3 0.25", "121 In4 0.979 1.82 0.6 0.67", "122 In2Si 1.011 1.62 0.7 1.49", "123 In4 0.981 1.80 0.7 0.72", "124 In4 0.990 1.75 0.5 1.26", "125 In3 0.991 1.86 0.7 0.50", "126 In4 0.977 2.35 0.4 1.45", "127 In3 0.975 2.15 0.3 0.19", "129 In4 0.979 1.98 0.3 1.04", "130 In2Si 1.029 1.46 0.8 0.88", "131 In4 0.982 1.92 1.2 0.95", "132 In4 1.025 1.59 1.4 0.62", "133 In3 1.008 1.75 1.1 0.53", "134 In4 0.975 1.99 0.4 0.54", "136 In3 0.995 1.67 0.3 0.54", "137 In4 1.018 1.57 0.8 0.62", "138 In3 0.971 2.28 0.4 0.78", "139 In4 1.012 1.69 0.5 0.95", "140 In4 0.987 1.96 0.5 1.14", "141 In3 1.018 1.59 0.4 0.66", "142 In4 0.989 1.74 0.8 0.87", "143 In3 0.975 2.11 0.2 0.21", "144 In3 0.973 2.34 0.3 0.56", "145 In4 0.974 2.04 0.6 0.84", "146 In4 0.986 1.98 0.9 0.56", "147 In4 0.975 2.26 0.5 0.86", "148 In3Si 0.982 1.78 0.8 0.78", "150 In4 1.012 1.57 0.4 0.55", "151 In4 0.968 2.38 1.0 0.69"], "mean_eV": 0.86, "standard_deviation_eV": 0.4, "mean_by_metals_eV": {"In3": "0.52 at 20 sites", "In4": "0.90 at 54 sites", "In2Si": "1.24 at 6 sites", "In3Si": "1.65 at 3 sites"}}, "O_on_which_no_minimum_was_kept": {"In3Si": 3, "In2Si": 2, "InSi": 1, "In4": 1}, "cell's_gap_eV": {"r²SCAN": 1.06, "HSE06": 2.05, "DD-PBE0": 2.76, "HISS": 3.02, "HSE06, relaxed": 2.12}, "lowest_at_charge_+1": [{"site": "O 108 (In3)", "its_metals_in_the_perfect_film_(and_how_many_O_each_has)": "In at 2.10 Å (5 O), In at 2.11 Å (6 O), In at 2.21 Å (6 O)", "hydrogen_is": "a hydroxyl", "hydrogen": [{"nearest_O_Å": 0.973, "next_O_Å": 2.07, "between_those_O_Å": 3.01, "nearest_O's_metals": "In at 2.24 Å (7 O), In at 2.27 Å (6 O), In at 2.37 Å (6 O)", "Bader_charge_e": 0.58}], "H's_wavenumbers_cm⁻¹": [3600, 926, 842], "film's_change": {"furthest_move": "O by 1.35 Å", "move_over_0.5_Å": "7 O and 1 In", "bonds_broken": "6 In–O", "bonds_made": "7 In–O"}, "atoms_within_3.5_Å_xyz": "H 0.00 0.00 0.00; O -0.89 -0.22 0.32; O 2.06 0.04 -0.26; O -0.18 1.03 -2.18; O 0.22 2.47 0.35; In -0.57 -2.45 0.63; O 0.33 -2.32 -1.29; In -1.14 1.54 1.88; In 1.55 1.76 -1.33; In -2.45 0.62 -1.04; O 0.79 0.91 2.54; In 2.32 -0.46 1.75; In 0.06 -0.97 -2.80; O 0.76 -1.83 2.21; O -3.12 1.06 1.15", "formation_energy_eV": {"r²SCAN": -1.59, "HSE06": -1.44, "DD-PBE0": -1.14, "HISS": -1.07, "HSE06, relaxed": -1.42}}, {"site": "O 108 (In3)", "its_metals_in_the_perfect_film_(and_how_many_O_each_has)": "In at 2.10 Å (5 O), In at 2.11 Å (6 O), In at 2.21 Å (6 O)", "hydrogen_is": "a hydroxyl", "hydrogen": [{"nearest_O_Å": 0.973, "next_O_Å": 2.09, "between_those_O_Å": 3.03, "nearest_O's_metals": "In at 2.25 Å (6 O), In at 2.32 Å (6 O), In at 2.39 Å (6 O)", "Bader_charge_e": 0.58}], "H's_wavenumbers_cm⁻¹": [3599, 885, 860], "film's_change": {"furthest_move": "O by 1.33 Å", "move_over_0.5_Å": "2 O", "bonds_broken": "3 In–O", "bonds_made": "3 In–O"}, "atoms_within_3.5_Å_xyz": "H 0.00 0.00 0.00; O -0.89 -0.24 0.32; O 2.08 0.06 -0.20; O 0.25 2.42 0.39; O 0.01 0.96 -2.33; O 0.47 -2.34 -1.11; In -0.54 -2.49 0.74; In -1.09 1.51 1.94; In 1.58 1.78 -1.28; In -2.56 0.61 -0.90; In -0.17 -1.12 -2.61; O 0.85 0.87 2.61; In 2.31 -0.56 1.76; O 0.76 -1.84 2.31; O -3.10 1.04 1.25", "formation_energy_eV": {"r²SCAN": -1.48, "HSE06": -1.41, "DD-PBE0": -1.11, "HISS": -1.14, "HSE06, relaxed": -1.38}}, {"site": "O 108 (In3)", "its_metals_in_the_perfect_film_(and_how_many_O_each_has)": "In at 2.10 Å (5 O), In at 2.11 Å (6 O), In at 2.21 Å (6 O)", "hydrogen_is": "a hydroxyl", "hydrogen": [{"nearest_O_Å": 0.974, "next_O_Å": 2.07, "between_those_O_Å": 3.02, "nearest_O's_metals": "In at 2.26 Å (6 O), In at 2.34 Å (6 O), In at 2.39 Å (6 O)", "Bader_charge_e": 0.58}], "H's_wavenumbers_cm⁻¹": [3583, 899, 858], "film's_change": {"furthest_move": "O by 1.29 Å", "move_over_0.5_Å": "1 O", "bonds_broken": "1 In–O", "bonds_made": "2 In–O"}, "atoms_within_3.5_Å_xyz": "H 0.00 0.00 0.00; O -0.90 -0.21 0.30; O 2.06 0.10 -0.19; O 0.23 2.42 0.35; O 0.45 -2.31 -1.06; In -0.56 -2.47 0.77; In -1.12 1.53 1.92; In 1.56 1.78 -1.31; O 0.14 0.90 -2.55; In -0.30 -1.19 -2.57; In -2.64 0.63 -0.89; O 0.83 0.96 2.65; In 2.33 -0.46 1.80; O 0.78 -1.78 2.28", "formation_energy_eV": {"r²SCAN": -1.44, "HSE06": -1.4, "DD-PBE0": -1.09, "HISS": -1.16, "HSE06, relaxed": -1.39}}], "lowest_H⁻_at_charge_−1,_from_154_starts": [{"hydrogen_is": "H on metal", "hydrogen": [{"nearest_O_Å": 2.423, "its_metals": "In at 1.74 Å (5 O)", "Bader_charge_e": -0.38}], "H's_wavenumbers_cm⁻¹": [1685, 712, 552], "film's_change": {"furthest_move": "O by 1.42 Å", "move_over_0.5_Å": "1 O", "bonds_broken": "1 In–O", "bonds_made": "1 In–O"}, "atoms_within_3.5_Å_xyz": "H 0.00 0.00 0.00; In 1.54 -0.77 0.30; O -1.26 1.64 1.26; O -1.25 -2.02 1.39; O -1.02 -1.51 -2.07; O 0.41 1.90 -1.96; In -2.45 -0.14 1.28; O 1.88 -0.60 -2.01; O 1.20 -0.71 2.47; In -0.43 2.82 -0.24; In 0.09 0.12 -2.92; In 0.36 1.29 2.78; O 1.06 -2.89 -0.80; O 3.09 0.81 0.14; O 1.28 2.69 1.18; In -1.10 -2.99 -0.44", "formation_energy_eV": {"r²SCAN": 1.2, "HSE06": 0.99, "DD-PBE0": 0.66, "HISS": 0.42, "HSE06, relaxed": 0.95}}, {"hydrogen_is": "H on metal", "hydrogen": [{"nearest_O_Å": 2.4, "its_metals": "In at 1.74 Å (5 O)", "Bader_charge_e": -0.38}], "H's_wavenumbers_cm⁻¹": [1685, 713, 543], "film's_change": {"furthest_move": "O by 1.37 Å", "move_over_0.5_Å": "2 O", "bonds_broken": "2 In–O", "bonds_made": "2 In–O"}, "atoms_within_3.5_Å_xyz": "H 0.00 0.00 0.00; In 1.55 -0.73 0.31; O -1.10 1.68 1.32; In -2.40 -0.11 1.27; O -1.24 -2.00 1.39; O -1.01 -1.47 -2.07; O 0.42 1.92 -1.96; O 1.89 -0.57 -2.00; O 1.20 -0.71 2.50; In -0.40 2.87 -0.26; In 0.11 0.15 -2.92; O 1.07 -2.87 -0.79; In -1.09 -2.96 -0.44; O 3.08 0.85 0.17; In 0.30 1.24 2.95; O -3.39 -0.55 -0.62", "formation_energy_eV": {"r²SCAN": 1.28, "HSE06": 1.09, "DD-PBE0": 0.77, "HISS": 0.55, "HSE06, relaxed": 1.06}}], "level_(+1/−1)_with_H⁻_alone_at_−1,_from_the_conduction_edge_eV": {"r²SCAN": 1.39, "HSE06": 1.21, "DD-PBE0": 0.9, "HISS": 0.79, "HSE06, relaxed": 1.19}, "methods_agree_on_its_sign": true, "lowest_hydroxyls_beside_two_trapped_electrons_at_charge_−1,_from_302_starts": [{"hydrogen_is": "a hydroxyl", "hydrogen": [{"nearest_O_Å": 0.974, "next_O_Å": 2.11, "between_those_O_Å": 3.08, "nearest_O's_metals": "In at 2.28 Å (6 O), In at 2.33 Å (6 O), In at 2.36 Å (6 O)", "Bader_charge_e": 0.57}], "trapped_electrons": {"of_the_highest_filled_level": "In with 4 O has 25% (and gains 0.81 e), In with 6 O has 8% (and gains 0.23 e)", "closest_of_those_metals": "In–In at 3.02 Å, against 3.61 in the perfect film"}, "H's_wavenumbers_cm⁻¹": [3566, 1005, 759], "film's_change": {"furthest_move": "O by 2.03 Å", "move_over_0.5_Å": "1 O and 1 In", "bonds_broken": "3 In–O", "bonds_made": "3 In–O"}, "atoms_within_3.5_Å_xyz": "H 0.00 0.00 0.00; O 0.61 0.66 -0.37; O -1.42 -1.26 0.93; In 0.51 -0.15 -2.50; O -0.27 -1.87 -1.74; In -0.36 -0.12 2.59; O -1.46 0.74 -2.08; In -0.80 2.47 -0.97; In 1.55 1.88 1.37; In -2.29 -1.24 -1.65; O -0.23 2.99 0.97; In 2.82 -1.19 1.38", "formation_energy_eV": {"r²SCAN": 1.37, "HSE06": 1.24, "DD-PBE0": 0.94, "HISS": 1.1, "HSE06, relaxed": 0.99}, "notes": ["Here, in r²SCAN, the highest filled level lies over the conduction edge or within 0.3 eV of it, so in a larger cell the band may take its electrons.", "Converging it again in HSE06 moved an atom by 1.2 Å, to another structure, whose energy is the one given."]}, {"hydrogen_is": "a hydroxyl", "hydrogen": [{"nearest_O_Å": 0.971, "next_O_Å": 2.16, "between_those_O_Å": 2.71, "nearest_O's_metals": "In at 2.23 Å (4 O), In at 2.25 Å (6 O), In at 2.25 Å (6 O)", "Bader_charge_e": 0.58}], "trapped_electrons": {"of_the_highest_filled_level": "In with 4 O has 23% (and gains 0.67 e), In with 4 O has 13% (and gains 0.35 e)", "closest_of_those_metals": "In–In at 3.00 Å, against 3.34 in the perfect film"}, "H's_wavenumbers_cm⁻¹": [3638, 831, 748], "film's_change": {"furthest_move": "O by 1.86 Å", "move_over_0.5_Å": "3 O and 1 In", "bonds_broken": "6 In–O", "bonds_made": "3 In–O"}, "atoms_within_3.5_Å_xyz": "H 0.00 0.00 0.00; O -0.88 -0.32 0.27; O 0.31 2.12 0.25; O 2.34 0.12 0.06; In -1.08 1.26 1.87; In 1.62 1.51 -1.38; In -0.58 -2.53 0.34; O 0.31 0.60 -2.71; O 0.77 0.65 2.64; In -2.64 0.29 -0.99; In -0.17 -1.59 -2.48; O 0.65 -2.30 2.05; In 2.10 1.84 1.51; In 2.50 -1.60 1.38; O -3.13 0.72 1.14; O 2.29 -2.51 -0.52; O -2.10 2.31 -1.54", "formation_energy_eV": {"r²SCAN": 1.56, "HSE06": 1.35, "DD-PBE0": 1.05, "HISS": 1.09, "HSE06, relaxed": 1.3}, "notes": ["Here, in r²SCAN, the highest filled level lies over the conduction edge or within 0.3 eV of it, so in a larger cell the band may take its electrons."]}], "that_level_with_the_lower_of_H⁻_and_a_hydroxyl_beside_two_trapped_electrons_eV": {"r²SCAN": 1.39, "HSE06": 1.21, "DD-PBE0": 0.9, "HISS": 0.79, "HSE06, relaxed": 1.19}, "methods_agree_on_that_one's_sign": true, "notes": ["The defect was undone at 58 minima of charge +1, and gains of up to 0.14 eV were added back at 1 of all 314."], "run_times": ["rough r²SCAN relaxations of a search, in our DFT code, 155 runs (152 to 153 atoms): 55 to 2,513 s each on 4 vCPUs (AMD EPYC, AMD EPYC 9755, Intel Xeon).", "r²SCAN single points at the search's sites, with the search for lower states, in our DFT code, 5 runs (153 atoms): 11 to 95 s each on one H100.", "r²SCAN relaxation and single point, in our DFT code, 12 runs (152 to 153 atoms): 135 to 575 s each on 8 vCPUs (AMD EPYC, AMD EPYC 9755, Intel Xeon).", "single points in HSE06, DD-PBE0, HISS, with the search for lower states, in our DFT code, 31 runs (152 to 153 atoms): 34 to 84 s each on one H100.", "HSE06 relaxation and single point, in our DFT code, 12 runs (152 to 153 atoms): 19 to 28 s each on one H100.", "single points in r²SCAN, HSE06, DD-PBE0, HISS, with the search for lower states, in our DFT code (152 atoms): 98 s on one H100.", "single points in HSE06, with the search for lower states, in our DFT code (152 atoms): 32 s on one H100.", "the whole cell's rough r²SCAN force constants, by finite differences, in our DFT code, 26 runs (153 atoms): 95 to 167 s each on one H100.", "r²SCAN saddle search and single point, in our DFT code, 19 runs (153 atoms): 155 to 834 s each on 8 vCPUs (AMD EPYC, AMD EPYC 9755, Intel Xeon).", "HSE06 saddle search and single point, in our DFT code, 18 runs (153 atoms): 25 to 51 s each on one H100.", "the molecule H₂ in each method, in our DFT code (2 atoms): 55 s on one H200.", "r²SCAN force constants by finite differences, in our DFT code, 11 runs (153 atoms): 204 to 1,670 s each on 8 vCPUs (AMD EPYC, AMD EPYC 9755, Intel Xeon)."]}